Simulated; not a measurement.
{"formula": "Mg3CdTe4", "space_group": "P-4m2", "property": "quasiparticle band gap", "method": {"name": "G₀W₀ from r²SCAN, without phonons or spin–orbit coupling, but for the values that name the coupling", "program": "dft", "known_error": "In our tests on 16 semiconductors with heavy atoms, none an oxide, G₀W₀ from r²SCAN missed the measured band gap by 0.2 eV on average without spin–orbit coupling, and by 0.13 with it."}, "notes": ["For the gap with spin–orbit coupling, each band edge is moved as the coupling moves it in r²SCAN.", "The DFT code gives the quasiparticle levels, and our own scripts extrapolate them in plane waves and k-points and interpolate them onto a denser mesh of k-points."], "values": {"band_gap_eV": 3.39, "gap_type": "direct", "valence_top_at": "Γ", "conduction_bottom_at": "Γ", "least_direct_gap_eV": 3.39, "numerical_error_eV": 0.06, "quasiparticle_weight_at_valence_top": 0.78, "quasiparticle_weight_at_conduction_bottom": 0.81, "gap_between_the_same_states_in_r²SCAN_eV": 2.51, "gap_between_the_same_states_with_bare_exchange_eV": 8.0, "band_gap_with_spin_orbit_eV": 3.14, "least_direct_gap_with_spin_orbit_eV": 3.14}, "measured": ["Measured on Mg3CdTe4 (alloy, F-43m): band gap 2.8 eV (film)."], "structure": {"cell": {"a": 4.571, "c": 12.894}, "sites": [["Mg", "1a", 0, 0, 0], ["Mg", "2f", 0.5, 0.5, 0.2484], ["Cd", "1d", 0, 0, 0.5], ["Te", "2g", 0, 0.5, 0.1243], ["Te", "2g", 0, 0.5, 0.6285]], "relaxed_in": "r²SCAN+rVV10", "starting_structure": "a calculated one, made by putting other elements into a structure from the Materials Project or the Crystallography Open Database and relaxing it with the learned potential PET-OMat"}, "ground_state": {"method": "r²SCAN+rVV10", "program": "dft", "energy_above_hull_meV_per_atom": 2, "band_gap_eV": 2.46, "band_gap_with_spin_orbit_eV": 2.21, "magnetic_order": "none"}, "notes_on_the_results": {"notes": ["G₀W₀ starts from r²SCAN without rVV10, whose gap on this structure is 2.51 eV.", "On 36 k-points, with the screening and the empty bands cut off at 100 eV, G₀W₀'s gap is an unconverged 3.27 eV. Extrapolating the mesh, from 18 and 36 points, changes that by +0.03 eV. Extrapolating the basis, by runs with harder PAW files and cutoffs of up to 260 eV on a coarser mesh, and by a remainder that is fitted to higher cutoffs in small cells, changes it by +0.09 eV. The numerical error is about ±0.06 eV, mostly from the basis."]}, "run_times": {"this_property": ["G₀W₀@r²SCAN quasiparticle energies with their ground state, 4 runs (8 atoms): from 10 s (4 k-points, 669 bands, 100 eV screening cutoff) to 43 s (18 k-points, 669 bands, 100 eV screening cutoff) on 4 vCPUs (AMD EPYC), summing to 1.9 min.", "G₀W₀@r²SCAN quasiparticle energies with their ground state, 2 runs (8 atoms): 49 s (4 k-points, 2,622 bands, 260 eV screening cutoff) and 66 s (36 k-points, 669 bands, 100 eV screening cutoff) on 16 vCPUs.", "r²SCAN+rVV10 single point with band energies (8 atoms, 32 k-points, bands at 9 k-points): 10 s on 4 vCPUs (Intel Xeon 6975P-C).", "r²SCAN single point, 2 runs (8 atoms): 7 s (32 k-points) and 13 s (128 k-points) on 4 vCPUs (Intel Xeon).", "r²SCAN single point with band energies, 2 runs (8 atoms, 32 k-points): 9 s (bands at 3 k-points) and 14 s (bands at 42 k-points) on 4 vCPUs (Intel Xeon Platinum 8488C).", "r²SCAN+SOC single point with band energies (8 atoms, 32 k-points, with a search for the band edges over many further k-points): 3 s on one H100 GPU.", "Together these used 42 vCPU-minutes and 3 s of an H100."]}}